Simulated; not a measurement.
{"formula": "Ca2La3Ni2", "space_group": "C2/m", "property": "Bader charges", "method": {"name": "r²SCAN, with Bader's analysis of the density", "program": "our DFT code", "known_error": "In our tests on over 100 crystals, our DFT code's and VASP's mean charges of an element differed by 0.01 e in the median, and by about 0.3 e at most, in perchlorates, where our DFT code's match a calculation with all the electrons."}, "notes": ["Sites are numbered by element in the order of the structure's list, and are given only where an element's atoms differ by 0.05 e or more.", "A Bader charge is not an oxidation state: in a salt it's usually smaller, and in an alloy it also counts how the atoms share the space.", "Our own script averages the atoms' charges, and gives any maximum of the density on a bond between two like atoms of a non-metal or metalloid to those atoms.", "Electrons between the atoms, as in an electride, count as an atom's unless the density has a maximum there."], "structure": {"cell": {"a": 13.239, "b": 3.842, "c": 9.551, "beta": 120.48}, "sites": [["Ca", "4i", 0.3229, 0, 0.1946], ["La", "2a", 0, 0, 0], ["La", "4i", 0.1214, 0, 0.4348], ["Ni", "4i", 0.3336, 0, 0.7448]], "relaxed_in": "r²SCAN", "starting_structure": "a calculated one from the Alexandria database"}, "values": {"mean_charges_e": {"Ca": 1.13, "La": 0.48, "Ni": -1.85}, "charges_of_unlike_sites_e": {"La1": 0.53, "La2": 0.46}, "mean_basin_volumes_Å3": {"Ca": 19.4, "La": 35.4, "Ni": 32.2}}, "ground_state": {"method": "r²SCAN", "program": "our DFT code", "energy_above_hull_meV_per_atom": 42, "magnetic_order": "none"}, "run_times": {"this_property": ["Our DFT code, r²SCAN single point with Bader charges (7 atoms, 432 k-points): 14 s on 16 vCPUs (AMD EPYC)."]}}